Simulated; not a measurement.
{"formula": "NaHf2(AsO4)3", "space_group": "R-3c", "property": "point defect", "of": {"defect": "O vacancy", "site": ["O", "36f", 0.0111, 0.1923, 0.1902]}, "method": {"name": "r²SCAN supercell at one k-point, searched from several starting structures in PBEsol, corrected for its size, and set against HSE06's band edges", "program": "VASP 6.6.1, with our DFT code for the band edges and the permittivity, and pydefect 0.10.1 for the correction", "known_error": "Seven anion vacancies' levels were 0.6 eV from measured ones on average; formation energies were 0.5 eV off for Schottky and Frenkel pairs, nearly all in halides, and a like calculation of neutral oxygen vacancies was 0.8 eV off."}, "notes": ["Charges from +2 to 0 were calculated, in a supercell of 108 atoms whose images lie 9.3 Å apart. There, at one mean-value k-point, away from Γ, VASP relaxed nine defect structures with PBEsol, and then, with r²SCAN, the best at each charge that the defect held. A relaxation stops, often at its first step in the second functional, once it is predicted to gain under 4 meV more in the first or 8 meV in the second, and that gain is counted. One that runs out of steps may have up to 50 meV left. The size correction (after Kumagai and Oba) uses a static permittivity of 8.4 to 9.5 by axis. Of two sites it is on the one that is lowest at a charge of +2, by 0.40 eV in PBEsol. Its other charges were started only there, and on another site its levels may differ.", "The remaining notes are on the crystal's structure and ground state.", "The gap in r²SCAN is typically 20 to 30% too narrow, by our tests."], "caution": "Some of these results are doubtful; see the notes after them.", "values": {"host_band_gap_eV": 6.2, "stable_charges": [2, 0], "further_charges_may_be_stable": true, "transition_levels": [{"charges": "+2/0", "above_valence_band_eV": 1.88, "below_conduction_band_eV": 4.32}], "formation_energy_with_fermi_level_at_valence_band_top_eV": {"+2": -2.79, "+1": -0.63, "0": 0.98}, "formation_energy_with_fermi_level_in_mid_gap_eV": 0.98, "growth_for_these_energies": {"favours_the_defect": "most", "chemical_potentials_from_elements_at_0_K_eV": {"O": -1.87}, "in_equilibrium_with": ["solid As₂O₃ from the Materials Project", "solid HfO₂ from the Materials Project", "solid NaHfO(AsO₄) from Alexandria"]}, "opposite_growth": {"chemical_potentials_from_elements_at_0_K_eV": {"O": -1.1}, "in_equilibrium_with": ["O₂ gas at 1000 K and 1 bar"], "adds_to_formation_energy_eV": 0.77}, "capture_of_a_carrier": {"charge_before": 2, "captures": "electron", "zero_phonon_line_eV": 4.04, "relaxation_energy_eV": 2.92, "mean_phonon_energy_meV": 39, "huang_rhys_factor": null, "classical_barrier_to_nonradiative_capture_eV": 0.11, "emission_peak_if_radiative_eV": 1.12, "emission_width_at_300_K_eV": 1.0}}, "structure": {"cell": {"a": 9.168, "c": 22.932}, "sites": [["Na", "6b", 0, 0, 0], ["Hf", "12c", 0, 0, 0.1426], ["As", "18e", 0.2909, 0, 0.25], ["O", "36f", 0.0111, 0.1923, 0.1902], ["O", "36f", 0.0227, 0.1838, 0.9166]], "relaxed_in": "r²SCAN", "starting_structure": "a calculated one from the Materials Cloud three-dimensional crystals database, as copied in the data set Massive Atomic Diversity"}, "ground_state": {"method": "r²SCAN", "program": "our DFT code", "energy_above_hull_meV_per_atom": 0, "magnetic_order": "none"}, "notes_on_the_results": {"notes": ["Aligned by the mean electrostatic potential, HSE06's valence-band top lies 0.82 eV below r²SCAN's, and its conduction-band bottom 0.43 eV above r²SCAN's, whose gap is 4.95 eV with the supercell's settings. These values leave out spin–orbit coupling, which hardly changes the ground state's gap. Unless it is said below, a deep level stays put while those edges move, so its depth changes by that edge's shift.", "The level (+2/0) takes more than one electron at once (negative U), and there the charge +1 lies 0.28 eV higher.", "At a charge of +2, one As atom nearby moves 1.2 Å away from the site, and then has 4 O at 1.65 to 1.88 Å. At a charge of 0, its nearest As (at first 1.67 Å away) moves about 0.4 Å inwards, and its nearest Hf (at first 2.03 Å away) moves about 0.2 Å outwards.", "At a charge of +2 the defect can capture an electron from the conduction-band bottom, which frees 4.04 eV. The atoms then move, by 14.5 amu^½ Å in mass-weighted distance, and give 2.92 eV to phonons, so the emission peaks at 1.12 eV. Of that relaxation, 0.23 eV is the correction for the cell's size, mostly for the ions' polarisation beyond it. The motion and its forces are only those within the cell. By the forces that set off that motion, the phonons' mean energy is 39 meV, and so the Huang–Rhys factor is 75. That makes the band 0.80 eV wide at half its height in the cold, and 1.00 eV at 300 K. The two states' parabolas cross 0.11 eV up, which is the classical barrier to capture without light. Any error in HSE06's gap passes into these energies. This capture is at the level (+2/+1), 2.16 eV above the valence-band top and 4.04 eV below the conduction-band bottom. That isn't among the levels above, since the state at a charge of +1 misses being stable by 0.28 eV where it comes nearest. In that state, with one unpaired electron and 90% of the atoms' spin on one As and three O, its nearest As (at first 1.67 Å away) moves about 0.05 Å inwards, and its nearest Hf (at first 2.03 Å away) moves about 0.25 Å outwards. Stiff modes rule the phonons' mean energy, and far softer ones the atoms' motion, so that Huang–Rhys factor can't be trusted. The electron is taken from its band's edge, though by this method it first traps itself in this crystal, by 1.29 eV, which would lower the zero-phonon line by as much. In our tests in GaN, this method's emission peaks were 0.15 to 0.9 eV too low.", "No run was made at a negative charge, since the search stops where PBEsol shows no level of the defect's own for more electrons, so such a state isn't ruled out.", "O₂ is taken as no richer than at 1000 K and 1 bar, and all else is at 0 K. With the Fermi level less than 1.39 eV above the valence-band top its energy is below zero, so it would form until it had pushed the Fermi level back.", "Only the nearest neighbours are listed, so longer bonds may be left out. HSE06 often makes so wide a gap too narrow, by a few tenths of an eV or, in the widest, by over 2 eV, so levels may lie further from one edge or both than is given, and one just inside the true gap may be missed. The edges' error also passes into the formation energies of charged states, and of those with a shallow or localised carrier."]}, "run_times": {"this_property": ["Our DFT code, HSE06 single point (36 atoms, 2×2×2 k-mesh): 71 s on 16 vCPUs (AMD EPYC).", "Our DFT code, r²SCAN single point with band energies (36 atoms, 50 k-points, bands at 4 k-points): 10 s on 16 vCPUs (AMD EPYC).", "Our DFT code, r²SCAN DFPT Γ-point phonons, permittivity and Born charges with their ground state (36 atoms, 16 k-points, further k-points of its own for the field's response): 96 s on 16 vCPUs (AMD EPYC).", "pydefect, finite-size charge corrections, 9 runs: 2 to 3 s each on 4 vCPUs, summing to 21 s.", "Its runs, timed or not, include those on the perfect crystal, and any on an element, but not those behind its hull of competing phases."]}}